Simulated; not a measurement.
{"formula": "Sr3In2Sn4", "space_group": "C2/m", "property": "band gap", "method": {"name": "HSE06, without phonons or spin–orbit coupling, but for the values that name the coupling", "program": "dft", "known_error": "In our tests HSE06 closed several narrow gaps, of up to 0.3 eV, and an optical one of 0.75 eV. A zero can also be false where the real crystal has a lower symmetry."}, "structure": {"cell": {"a": 13.38, "b": 4.631, "c": 9.9, "beta": 111.02}, "sites": [["Sr", "2a", 0, 0, 0], ["Sr", "4i", 0.384, 0, 0.3133], ["In", "4i", 0.2979, 0, 0.6552], ["Sn", "4i", 0.0885, 0, 0.3884], ["Sn", "4i", 0.2989, 0, 0.955]], "relaxed_in": "r²SCAN", "starting_structure": "a calculated one from the Alexandria database"}, "values": {"band_gap_eV": 0.0, "band_gap_with_spin_orbit_eV": 0.0}, "ground_state": {"method": "r²SCAN", "program": "dft", "energy_above_hull_meV_per_atom": 37, "band_gap_eV": 0.0, "band_gap_with_spin_orbit_eV": 0.0, "magnetic_order": "none"}, "notes_on_the_results": {"notes": ["The valence and conduction bands overlap, by at least 0.29 eV.", "When HSE06 is made self-consistent with spin–orbit coupling, any gap is still under 0.05 eV."]}, "run_times": {"this_property": ["HSE06 single point with band energies (9 atoms, 60 k-points, bands at 11 k-points): 33 s on 16 vCPUs (AMD EPYC).", "HSE06+SOC single point with band energies (9 atoms, 60 k-points, bands at 3 k-points): 2.2 min on 32 vCPUs (AMD EPYC).", "Together these used 79 vCPU-minutes."]}}